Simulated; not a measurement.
{"material": "AlN with Mg on 16.7% of the cation sites and Zr on 16.7% of the cation sites, as a (0001) film at -3% biaxial strain", "series": ["AlN with 8 Mg on cation sites and 8 X on cation sites, in a cell of 48 formula units, as a film at -3% strain: the element X changes", "AlN with n Mg on cation sites and n Zr on cation sites, in a cell of 48 formula units, as a film at -3% strain: the number n changes", "AlN with 8 Mg on cation sites and 8 Zr on cation sites, in a cell of 48 formula units, as a film: the strain changes", "AlN with 8 X on cation sites and 8 Zr on cation sites, in a cell of 48 formula units, as a film at -3% strain: the element X changes"], "method": "Plane-wave PAW DFT in our DFT code, with static nuclei, in a neutral periodic cell of 48 formula units, Al32Mg8Zr8N48. Structures were searched with the learned potential PET-MAD, which also proposed the steps, and relaxed on r²SCAN+rVV10's forces at the k-point (¼, ¼, ¼). Values in r²SCAN, PBEsol and LDA are each relaxed again in that functional, on its own lattice, and HSE06's are single points on the r²SCAN+rVV10 structures. Energies, gaps and charges are taken on four k-points that include Γ, after a search for lower electronic states, which also tries spin in the main method, and in the others if the gap is narrow. A gap is between the last filled and the first empty level there, a defect's included. The smooth cutoff is centred at 570 eV, or 510 eV in HSE06. The film is a bulk cell with no surfaces, whose plane is held at this strain from the same composition's stress-free wurtzite phase (positive is tensile). Its height is free. The cations are in one fixed quasi-random arrangement. Coordinations are Hoppe's effective ones, with their weighted bond lengths. The layered structure is the wurtzite's own cell, relaxed with each column's mean buckling held at zero, so it needn't be a minimum. Two cells' levels are lined up by the mean electrostatic potential at their N atoms. There is no vibrational, surface or interface energy.", "known_errors": ["The checks against measurements give mean differences, for r²SCAN+rVV10 unless another method is named. Our marks were set beforehand. A value's is in brackets, and changes between compositions or stresses have to be within 50% of their size, with 80% going the right way.", "The lattice constant a, against AlScN and GaScN films: 0.8% off on 13 values (mark 1%); the changes are 31% off; 9 of 9 go the right way. This met our marks.", "The ratio c/a, against AlScN, AlBN, GaScN and ZnMgO films: 0.9% off on 20 values (mark 1.5%); the changes are 33% off; 12 of 12 go the right way. This met our marks.", "The HSE06 gap, against AlScN, AlBN, AlYN and ZnMgO films: 12% off on 13 values (mark 10%); the changes are 39% off; 7 of 8 go the right way. This missed our marks.", "The dopant's share past which rock salt is lower than wurtzite, against where it first appears in films: 33% off on 4 values (mark 25%). This missed our marks. It's 49% against 35 to 40% in AlScN, 37% against 58% in ZnMgO, and 19% against 30% in AlCrN.", "Other dopants weren't checked, nor the effects of vacancies or strain.", "VASP's r²SCAN+rVV10 differs by 1% on 7 energies (of 339 meV per formula unit on average).", "In undoped crystals, on 33 energies (of 350 meV per formula unit on average), the differences from the RPA are 3% for r²SCAN+rVV10, 5% for r²SCAN, 9% for PBEsol, 6% for LDA and 4% for HSE06.", "A doped cell's stress-free phases are searched twice, the second time harder. So a lower form may remain.", "Another quasi-random arrangement of the dopants changed 36 energies between phases by 5% on average, and 27 meV per formula unit at most."], "energy_over_the_wurtzite_phase_meV_per_formula_unit": {"layered hexagonal (held flat)": {"r²SCAN+rVV10": 476.1, "r²SCAN": 478.4, "PBEsol": 435.6, "LDA": 442.2, "HSE06": 466.2, "methods_agree_on_the_sign": "yes"}}, "lowest_of_these": {"r²SCAN+rVV10": "wurtzite", "r²SCAN": "wurtzite", "PBEsol": "wurtzite", "LDA": "wurtzite", "HSE06": "wurtzite"}, "changes": {"from": "AlN with Mg on 16.7% of the cation sites and Zr on 16.7% of the cation sites, as a (0001) film at 0% biaxial strain", "the layered hexagonal (held flat) phase's energy over the wurtzite phase's, in meV per formula unit": {"r²SCAN+rVV10": 221.5, "r²SCAN": 216.1, "PBEsol": 217.3, "LDA": 224.5, "HSE06": 217.1, "methods_agree_on_the_sign": "yes"}, "the wurtzite phase's gap, in eV": {"r²SCAN+rVV10": 0.04, "r²SCAN": 0.04, "PBEsol": 0.04, "LDA": 0.07, "HSE06": 0.01, "methods_agree_on_the_sign": "too close to tell"}, "the wurtzite phase's last filled and first empty levels, in eV": {"HSE06": [-0.07, -0.06]}}, "phases": {"wurtzite": {"search": "PET-MAD relaxed 17 starts, of which 17 kept this phase, and r²SCAN+rVV10 refined 1.", "r²SCAN+rVV10": {"a_A": 3.146, "c_A": 5.181, "c_over_a": 1.647, "mean_u": 0.3778, "least_and_most_buckling_of_a_column_A": [0.44, 0.74], "volume_per_cation_site_A3": 22.2, "by_element": {"Al": {"coordination": 3.9, "bond_A": 1.881, "bader_charge_e": 2.5}, "Mg": {"coordination": 3.9, "bond_A": 2.033, "bader_charge_e": 1.69}, "Zr": {"coordination": 3.9, "bond_A": 2.042, "bader_charge_e": 2.27}, "N": {"coordination": 3.8, "bond_A": 1.92, "bader_charge_e": -2.32}}, "mean_stress_in_the_plane_GPa": -10.8}, "r²SCAN": {"a_A": 3.149, "c_A": 5.19}, "PBEsol": {"a_A": 3.153, "c_A": 5.187}, "LDA": {"a_A": 3.129, "c_A": 5.141}, "gap_eV": {"r²SCAN+rVV10": 2.41, "r²SCAN": 2.42, "PBEsol": 2.04, "LDA": 2.03, "HSE06": 3.17}}, "layered hexagonal (held flat)": {"r²SCAN+rVV10": {"a_A": 3.146, "c_A": 4.751, "c_over_a": 1.51, "mean_u": 0.5, "least_and_most_buckling_of_a_column_A": [0.0, 0.0], "volume_per_cation_site_A3": 20.36, "by_element": {"Al": {"coordination": 3.2, "bond_A": 1.787, "bader_charge_e": 2.51}, "Mg": {"coordination": 3.4, "bond_A": 1.93, "bader_charge_e": 1.69}, "Zr": {"coordination": 3.9, "bond_A": 2.005, "bader_charge_e": 2.28}, "N": {"coordination": 3.2, "bond_A": 1.83, "bader_charge_e": -2.34}}, "mean_stress_in_the_plane_GPa": -42.8}, "r²SCAN": {"a_A": 3.149, "c_A": 4.797}, "PBEsol": {"a_A": 3.153, "c_A": 4.697}, "LDA": {"a_A": 3.129, "c_A": 4.629}, "gap_eV": {"r²SCAN+rVV10": 1.36, "r²SCAN": 1.44, "PBEsol": 0.99, "LDA": 0.93, "HSE06": 2.05}, "last_filled_and_first_empty_levels'_shifts_from_the_wurtzite_phase_eV": {"HSE06": [0.76, -0.36]}}}, "r²SCAN+rVV10_structure_of_the_wurtzite_phase": {"cell_A": [[9.437, 0.0, 0.0], [0.0, 10.897, 0.0], [0.0, 0.0, 10.362]], "fractional_positions": {"Al": "0.9933 0.0103 0.9962; 0.1674 0.2418 0.9989; 0.0028 0.1611 0.2466; 0.9945 0.0074 0.5003; 0.1604 0.2489 0.5025; 0.9992 0.1681 0.7477; 0.1656 0.4095 0.7473; 0.9968 0.6740 0.2630; 0.1616 0.9298 0.2508; 0.9966 0.4985 0.5165; 0.9879 0.6662 0.7483; 0.1645 0.9308 0.7515; 0.3291 0.1668 0.2554; 0.5038 0.4050 0.2515; 0.5083 0.2452 0.5000; 0.3357 0.4927 0.0034; 0.5040 0.7536 0.9892; 0.5040 0.9278 0.2555; 0.5127 0.7576 0.5087; 0.4990 0.9142 0.7455; 0.8309 0.2401 0.9899; 0.6689 0.1566 0.2554; 0.6706 0.9976 0.5005; 0.8340 0.2444 0.5074; 0.6679 0.1610 0.7395; 0.8269 0.4111 0.7454; 0.6590 0.5011 0.9892; 0.8355 0.9242 0.2543; 0.6736 0.5000 0.5139; 0.8329 0.7560 0.5081; 0.6682 0.6685 0.7502; 0.8356 0.9208 0.7497", "Mg": "0.1666 0.4058 0.2533; 0.3403 0.0002 0.0024; 0.3399 0.0084 0.4924; 0.3335 0.1608 0.7377; 0.5026 0.4123 0.7474; 0.3412 0.6664 0.7634; 0.6692 0.9922 0.9941; 0.8217 0.7595 0.9969", "Zr": "0.9960 0.4919 0.9931; 0.1514 0.7643 0.9840; 0.1721 0.7635 0.5179; 0.5034 0.2449 0.9968; 0.3317 0.6706 0.2294; 0.3373 0.4911 0.4990; 0.8336 0.4069 0.2587; 0.6682 0.6706 0.2514", "N": "0.9968 0.0018 0.1847; 0.1635 0.2366 0.1815; 0.9959 0.1695 0.4326; 0.1493 0.4158 0.4481; 0.9985 0.0052 0.6826; 0.1524 0.2528 0.6823; 0.9997 0.1739 0.9342; 0.1786 0.4086 0.9358; 0.9971 0.5137 0.1944; 0.1479 0.7626 0.1932; 0.9956 0.6635 0.4486; 0.1507 0.9254 0.4311; 0.9966 0.4985 0.7012; 0.1530 0.7566 0.7182; 0.9846 0.6607 0.9275; 0.1566 0.9380 0.9322; 0.3339 0.0005 0.2078; 0.5046 0.2419 0.2022; 0.3319 0.1904 0.4356; 0.5262 0.4121 0.4327; 0.3313 0.9811 0.6839; 0.5135 0.2428 0.6766; 0.3268 0.1715 0.9368; 0.4967 0.4239 0.9440; 0.3452 0.4879 0.1908; 0.5052 0.7685 0.1763; 0.3481 0.6753 0.4344; 0.5170 0.9104 0.4340; 0.3205 0.4970 0.6888; 0.5113 0.7500 0.6851; 0.3340 0.6615 0.9741; 0.4989 0.9051 0.9248; 0.6700 0.9988 0.1974; 0.8330 0.2362 0.1789; 0.6742 0.1639 0.4377; 0.8355 0.4146 0.4577; 0.6696 0.9965 0.6833; 0.8343 0.2476 0.6878; 0.6768 0.1645 0.9212; 0.8152 0.4059 0.9344; 0.6608 0.4920 0.1786; 0.8426 0.7588 0.2005; 0.6732 0.6642 0.4505; 0.8371 0.9170 0.4405; 0.6778 0.5068 0.6903; 0.8327 0.7536 0.6891; 0.6563 0.6603 0.9357; 0.8496 0.9235 0.9271"}}, "run_times": ["one phase's search with PET-MAD, and its r²SCAN+rVV10 relaxations in our DFT code (96 atoms): 170 s on 4 vCPUs (AMD EPYC).", "one phase's search with PET-MAD, and its r²SCAN+rVV10 relaxations in our DFT code (96 atoms): 181 s on 8 vCPUs (AMD EPYC).", "one phase's r²SCAN+rVV10 relaxations in our DFT code as a clamped film, with starts and steps from PET-MAD (96 atoms): 126 s on 8 vCPUs (AMD EPYC).", "one route's r²SCAN+rVV10 relaxations and elastic bands in our DFT code, with starts and steps from PET-MAD (96 atoms): 898 s on 8 vCPUs (AMD EPYC 9755).", "r²SCAN+rVV10 single points in our DFT code, with a search for lower electronic states and Bader charges (96 atoms): 489 s on 8 vCPUs (AMD EPYC 9755).", "the phases, bands and saddle relaxed again in r²SCAN, in our DFT code, with steps from PET-MAD (96 atoms): 510 s on 8 vCPUs (AMD EPYC 9755).", "r²SCAN single points in our DFT code, with a search for lower electronic states (96 atoms): 204 s on 8 vCPUs (AMD EPYC 9755).", "the phases, bands and saddle relaxed again in PBEsol, in our DFT code, with steps from PET-MAD (96 atoms): 798 s on 8 vCPUs (AMD EPYC 9755).", "PBEsol single points in our DFT code, with a search for lower electronic states (96 atoms): 56 s on 8 vCPUs (AMD EPYC 9755).", "the phases, bands and saddle relaxed again in LDA, in our DFT code, with steps from PET-MAD (96 atoms): 714 s on 8 vCPUs (AMD EPYC 9755).", "LDA single points in our DFT code, with a search for lower electronic states (96 atoms): 46 s on 8 vCPUs (AMD EPYC 9755).", "HSE06 single points in our DFT code, with a search for lower electronic states (96 atoms): 54 s on one H100."]}